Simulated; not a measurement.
{"formula": "CsBeF3", "space_group": "Pnma", "property": "elastic stiffness", "method": {"name": "r²SCAN, from the stresses under strains of about 1% with the atoms relaxed, at 0 K", "program": "dft", "known_error": "In our tests of r²SCAN on semiconductors and insulators without moments, the bulk modulus was typically 6% from the measured one (167 crystals), and the shear modulus 4%, mostly too high (57)."}, "notes": ["The constants are the independent ones, in Voigt's notation, with x along a and y in the plane of a and b.", "The remaining notes are on the crystal's structure and ground state.", "The gap of a halide in r²SCAN is typically 25 to 35% too narrow, by our tests."], "caution": "Some of these results are doubtful; see the notes after them.", "structure": {"cell": {"a": 4.823, "b": 6.047, "c": 12.523}, "sites": [["Cs", "4c", 0.2336, 0.25, 0.105], ["Be", "4c", 0.3192, 0.25, 0.8203], ["F", "4c", 0.1411, 0.25, 0.7135], ["F", "8d", 0.2366, 0.5392, 0.382]], "relaxed_in": "r²SCAN", "starting_structure": "a measured one from the Crystallography Open Database"}, "values": {"bulk_modulus_GPa": null, "shear_modulus_GPa": null, "young_modulus_GPa": null, "poisson_ratio": null, "elastically_stable": null, "elastic_constants_GPa": {"C11": 46.7, "C12": 26.7, "C13": 8.3, "C22": 42.3, "C23": 8.7, "C33": 23.5, "C44": 0.2, "C55": 7.3, "C66": 23.5}, "density_g_per_cm3": 3.62}, "ground_state": {"method": "r²SCAN", "program": "dft", "energy_above_hull_meV_per_atom": 0, "magnetic_order": "none"}, "notes_on_the_results": {"notes": ["Hill's mean would give a bulk modulus of 20.2 GPa and a shear modulus of 6.0 GPa. Those may be far off, and don't count as results, since the strain ε₄ costs too little to tell whether the crystal is mechanically stable."]}, "run_times": {"this_property": ["r²SCAN relaxation in a fixed cell for the elastic constants, 7 runs (20 atoms, 48 k-points): from 7 s (1 step) to 15 s (5 steps) on 16 vCPUs (AMD EPYC), summing to 82 s."]}}